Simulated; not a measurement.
{"material": "amorphous B₂O₃ on monolayer WSe₂", "family": "amorphous insulators on monolayer channels", "design": {"channel": "WSe2", "host": "B", "guest": null, "share": 0.3, "nitrogen": 0}, "what": "one periodic stack of amorphous B₂O₃ and monolayer WSe₂, with two interfaces", "formula": "W12B62H8O97Se24", "method": "A stack is periodic, with one perfect trigonal prismatic sheet of 12 formula units between the two faces of a film of the insulator. The film was melted and quenched alone by the learned potential PET-MAD, with every mass set to 25 u, and four hydrogens on each face, which extra anions balance (two H₂O in an oxide). Restraints kept it within 21 Å, the anions apart, and each hydrogen on an anion near its face. That potential, with D3's dispersion, laid the sheet on the film and set the stack's height. Then r²SCAN+rVV10 relaxed its atoms for up to about eight steps at Γ, and r²SCAN at one other k-point lined up the sheet and the film's middle by the potentials at their atoms. The insulator's edges are medians over 6 cells of the glass alone, which PET-MAD quenched and r²SCAN relaxed. They are from PBE0 with 1/ε∞ of exact exchange, in one snapshot of PET-MAD's zero-point and 300 K vibrations. The sheet is cut from the 2H crystal, as r²SCAN+rVV10 relaxes that. Its edges are the free sheet's in HSE06, each moved as spin–orbit coupling moves r²SCAN's. The code is our DFT code, but for the crystal, the spin–orbit shifts and the glass's ε∞, which are VASP's.", "check_against_measurements": {"summary": "This method failed its check, against 20 barriers for holes by photoemission on MoS₂ and WS₂ of one or more layers. A change of insulator was 1.31 eV off (root mean square), where 0.5 was allowed and predicting no change gives 1.28. The values were 1.0 eV off, and the worst, one each of TiO₂ and ZnO, 2.5 eV. Three changes of channel on silica were 0.95 eV off, against 0.57. Six conduction edges by internal photoemission were from 0.4 eV too low to 1.4 eV too high. These figures are from before hydrogen was tethered to the anions in the melt. The channel's gap, which the barrier for electrons subtracts, is unchecked, as are the density, the permittivity and the bonds.", "properties": {}}, "caveats": ["The barriers rest on the dipoles of the film's faces, which the potential and the assumed amount of hydrogen set, and the standard errors leave that out. The potential feels no long-range field, and nothing keeps a film unpolarised. So a stack's barriers are for the film's middle, between faces whose own can differ by 2 eV. An insulator that is grown on a sheet may meet it quite differently, and its screening of the sheet's gap isn't included.", "A stack has a gap if r²SCAN gives it over 0.3 eV at its one k-point. The others are averaged in, and the mean is unsound if they are the majority.", "By our own rule, a cell is partly crystallised if its cations' strongest Bragg peak is over half a perfect crystal's. Glassy ones have 0.15 to 0.4 of it, and some lie between.", "The hybrid's gaps of these glasses can miss those of real films by about 2 eV either way. Silica's is 9.9 eV against a measured 8.9 (Afanas'ev and Stesmans, 2000).", "The quick quench leaves defects in some films, such as molecules of water, or silicon with under four anions."], "this_stack": {"electron_barrier_ev": 1.757, "hole_barrier_ev": 6.864, "r2scan_gap_at_one_k_point_ev": 2.308}, "mean_of_all_stacks": {"electron_barrier_ev": 2.712, "hole_barrier_ev": 5.909, "percent_with_a_gap": 100.0}, "partly_crystallised": false, "strongest_bragg_peak_of_the_cations": 0.174, "closest_pair_across_without_hydrogen": {"atoms": "Se–O", "angstrom": 3.03}, "hydrogens_on_no_anion": 0, "quench_ps": 14.7, "structure_from_learned_potential": {"lattice_angstrom": [[11.424, 0.0, 0.0], [-5.712, 9.894, 0.0], [0.0, 0.0, 27.193]], "sites_fractional": [["W", 0.1487, 0.669, 0.0636], ["Se", 0.8157, 0.3347, 0.0026], ["Se", 0.8154, 0.3354, 0.125], ["W", 0.3151, 0.0015, 0.0636], ["Se", 0.9821, 0.6688, 0.0023], ["Se", 0.9816, 0.6678, 0.125], ["W", 0.1489, 0.1681, 0.0641], ["Se", 0.8154, 0.8353, 0.0029], ["Se", 0.8159, 0.8352, 0.1256], ["W", 0.3144, 0.5022, 0.0647], ["Se", 0.9824, 0.1681, 0.0032], ["Se", 0.9831, 0.1696, 0.1254], ["W", 0.4819, 0.8362, 0.0647], ["Se", 0.1493, 0.502, 0.0028], ["Se", 0.1475, 0.5031, 0.125], ["W", 0.4822, 0.335, 0.0634], ["Se", 0.1484, 0.0017, 0.0026], ["Se", 0.1486, 0.0013, 0.1253], ["W", 0.6494, 0.6692, 0.0642], ["Se", 0.3152, 0.336, 0.003], ["Se", 0.3156, 0.3352, 0.1251], ["W", 0.816, 0.0019, 0.0645], ["Se", 0.4814, 0.6693, 0.0045], ["Se", 0.4822, 0.6692, 0.1258], ["W", 0.6486, 0.1685, 0.0639], ["Se", 0.3165, 0.8354, 0.0026], ["Se", 0.3143, 0.835, 0.1253], ["W", 0.8153, 0.5017, 0.0634], ["Se", 0.4823, 0.1683, 0.0023], ["Se", 0.4815, 0.1681, 0.1245], ["W", 0.982, 0.835, 0.064], ["Se", 0.6488, 0.5029, 0.0024], ["Se", 0.6491, 0.5017, 0.1242], ["W", 0.9826, 0.3358, 0.064], ["Se", 0.6493, 0.0014, 0.0033], ["Se", 0.6495, 0.0029, 0.1255], ["B", 0.0002, 0.8351, 0.2722], ["B", 0.7034, 0.2434, 0.3572], ["O", 0.6777, 0.6084, 0.3272], ["O", 0.3756, 0.5029, 0.543], ["B", 0.879, 0.3363, 0.6917], ["O", 0.7311, 0.0221, 0.7487], ["O", 0.3424, 0.8298, 0.6952], ["O", 0.3394, 0.6719, 0.5814], ["O", 0.7671, 0.0436, 0.6152], ["O", 0.3048, 0.9733, 0.5734], ["O", 0.5661, 0.8274, 0.6019], ["O", 0.1654, 0.843, 0.4447], ["O", 0.8768, 0.5885, 0.7537], ["O", 0.9254, 0.6923, 0.4477], ["B", 0.5095, 0.5419, 0.8713], ["O", 0.4034, 0.2939, 0.2489], ["B", 0.6978, 0.923, 0.5915], ["O", 0.9027, 0.5636, 0.5411], ["B", 0.5021, 0.4398, 0.2487], ["B", 0.6654, 0.8714, 0.4163], ["B", 0.8798, 0.962, 0.2707], ["O", 0.2148, 0.0915, 0.6159], ["B", 0.8538, 0.7553, 0.6673], ["O", 0.7298, 0.53, 0.4887], ["O", 0.9188, 0.2224, 0.2483], ["B", 0.5523, 0.3082, 0.3894], ["O", 0.3288, 0.7769, 0.4362], ["B", 0.3436, 0.7634, 0.2513], ["B", 0.3049, 0.5403, 0.574], ["O", 0.855, 0.4207, 0.662], ["B", 0.0624, 0.3772, 0.5872], ["B", 0.8058, 0.4708, 0.5116], ["O", 0.2146, 0.014, 0.3653], ["O", 0.0742, 0.1908, 0.7422], ["B", 0.8301, 0.1018, 0.4419], ["B", 0.0486, 0.7522, 0.4226], ["B", 0.1084, 0.0359, 0.3685], ["O", 0.7547, 0.8438, 0.3935], ["O", 0.3812, 0.9966, 0.4097], ["O", 0.6117, 0.5196, 0.8576], ["B", 0.4444, 0.2019, 0.5167], ["B", 0.9542, 0.3528, 0.3743], ["O", 0.198, 0.603, 0.7194], ["B", 0.8286, 0.6769, 0.4778], ["O", 0.8117, 0.7727, 0.4991], ["O", 0.9829, 0.9227, 0.3707], ["O", 0.1914, 0.4225, 0.2216], ["O", 0.8155, 0.9911, 0.2348], ["O", 0.678, 0.6581, 0.5687], ["O", 0.8288, 0.2531, 0.3602], ["O", 0.4528, 0.3308, 0.8111], ["O", 0.7933, 0.3342, 0.2577], ["B", 0.7509, 0.7742, 0.5426], ["O", 0.0014, 0.379, 0.7114], ["B", 0.8442, 0.1621, 0.5896], ["B", 0.5673, 0.5194, 0.3543], ["O", 0.1112, 0.7366, 0.6834], ["O", 0.684, 0.42, 0.7128], ["O", 0.5237, 0.325, 0.4945], ["B", 0.5349, 0.4009, 0.6319], ["B", 0.4129, 0.9902, 0.5457], ["O", 0.3022, 0.0653, 0.2538], ["B", 0.4501, 0.798, 0.5769], ["O", 0.3778, 0.456, 0.8586], ["O", 0.055, 0.3226, 0.3802], ["O", 0.8581, 0.2136, 0.4688], ["O", 0.1197, 0.838, 0.2654], ["O", 0.9867, 0.9437, 0.2589], ["B", 0.6388, 0.8969, 0.768], ["O", 0.2258, 0.2738, 0.8076], ["O", 0.1287, 0.1647, 0.3703], ["O", 0.9165, 0.0006, 0.8099], ["B", 0.0384, 0.1992, 0.3884], ["O", 0.6748, 0.8437, 0.8056], ["B", 0.8026, 0.6222, 0.3189], ["O", 0.4435, 0.5063, 0.3465], ["O", 0.6539, 0.2797, 0.3971], ["B", 0.253, 0.9259, 0.2563], ["B", 0.6684, 0.2061, 0.2661], ["O", 0.6883, 0.4213, 0.7993], ["B", 0.1543, 0.2973, 0.7727], ["O", 0.7042, 0.99, 0.4419], ["O", 0.5602, 0.0143, 0.697], ["O", 0.8359, 0.9578, 0.3182], ["B", 0.8002, 0.1029, 0.2441], ["O", 0.9016, 0.8317, 0.708], ["O", 0.9399, 0.6526, 0.8369], ["O", 0.5845, 0.4412, 0.3893], ["O", 0.7669, 0.8958, 0.556], ["B", 0.1789, 0.506, 0.2599], ["O", 0.9206, 0.7092, 0.6381], ["O", 0.0643, 0.633, 0.606], ["O", 0.974, 0.2497, 0.6044], ["O", 0.2431, 0.2256, 0.6868], ["O", 0.1745, 0.4246, 0.7672], ["B", 0.3504, 0.3529, 0.8259], ["B", 0.7336, 0.4169, 0.6672], ["O", 0.2307, 0.6463, 0.2432], ["B", 0.2929, 0.1994, 0.6461], ["O", 0.5454, 0.6557, 0.898], ["O", 0.677, 0.0897, 0.249], ["B", 0.1412, 0.1373, 0.7173], ["B", 0.2932, 0.8716, 0.4285], ["O", 0.0468, 0.7062, 0.3767], ["O", 0.7717, 0.2113, 0.6992], ["B", 0.6456, 0.6345, 0.6177], ["O", 0.1955, 0.4361, 0.5976], ["B", 0.4261, 0.1743, 0.2476], ["B", 0.9187, 0.3419, 0.2593], ["O", 0.8115, 0.8445, 0.872], ["O", 0.3441, 0.8867, 0.2493], ["O", 0.0354, 0.4529, 0.272], ["B", 0.8601, 0.9143, 0.362], ["O", 0.3287, 0.1773, 0.5401], ["O", 0.7725, 0.3468, 0.4996], ["O", 0.0118, 0.4407, 0.5578], ["B", 0.0316, 0.6935, 0.6431], ["O", 0.5269, 0.5364, 0.4781], ["B", 0.2793, 0.0783, 0.576], ["O", 0.7242, 0.7206, 0.6538], ["B", 0.381, 0.5163, 0.3039], ["B", 0.2167, 0.7195, 0.699], ["O", 0.3772, 0.6271, 0.475], ["O", 0.9882, 0.4827, 0.3836], ["B", 0.8069, 0.2487, 0.5073], ["B", 0.9562, 0.5726, 0.3649], ["O", 0.0302, 0.818, 0.7745], ["O", 0.4685, 0.7784, 0.2594], ["O", 0.1204, 0.0112, 0.7239], ["O", 0.6611, 0.4106, 0.6267], ["B", 0.994, 0.5468, 0.5694], ["O", 0.6295, 0.4776, 0.2372], ["B", 0.4164, 0.7305, 0.4416], ["O", 0.529, 0.5167, 0.6298], ["B", 0.5811, 0.4582, 0.4873], ["B", 0.0181, 0.8859, 0.7356], ["B", 0.6902, 0.0831, 0.7145], ["B", 0.8012, 0.8981, 0.8287], ["O", 0.4198, 0.2127, 0.382], ["B", 0.9482, 0.6866, 0.7889], ["O", 0.4493, 0.517, 0.2595], ["B", 0.4261, 0.5551, 0.4978], ["O", 0.8389, 0.5366, 0.3409], ["O", 0.5085, 0.829, 0.75], ["O", 0.5519, 0.2077, 0.2388], ["O", 0.5334, 0.7743, 0.4165], ["O", 0.6252, 0.1934, 0.3172], ["B", 0.5843, 0.4213, 0.8228], ["B", 0.1218, 0.4703, 0.7316], ["B", 0.4689, 0.8875, 0.7143], ["O", 0.4839, 0.1061, 0.5173], ["O", 0.8879, 0.7227, 0.2886], ["O", 0.9305, 0.1017, 0.4147], ["O", 0.2634, 0.5122, 0.3039], ["B", 0.7512, 0.4769, 0.7561], ["O", 0.7814, 0.185, 0.5514], ["O", 0.4526, 0.8963, 0.547], ["O", 0.4269, 0.2761, 0.6342], ["B", 0.341, 0.0765, 0.3856], ["H", 0.2845, 0.472, 0.2116], ["H", 0.5372, 0.8729, 0.2618], ["H", 0.31, 0.2713, 0.2539], ["H", 0.6518, 0.4059, 0.2342], ["H", 0.9761, 0.7315, 0.8577], ["H", 0.9055, 0.0425, 0.7808], ["H", 0.7246, 0.7738, 0.8835], ["H", 0.472, 0.6727, 0.9031]]}, "structure_after_r2scan": {"lattice_angstrom": [[11.424, 0.0, 0.0], [-5.712, 9.894, 0.0], [0.0, 0.0, 27.193]], "sites_fractional": [["W", 0.0921, 0.6469, 0.0708], ["Se", 0.7595, 0.3139, 0.0093], ["Se", 0.7591, 0.3139, 0.1323], ["W", 0.258, 0.9797, 0.0704], ["Se", 0.9259, 0.6474, 0.0093], ["Se", 0.9255, 0.6469, 0.1324], ["W", 0.0923, 0.1466, 0.0706], ["Se", 0.7594, 0.8144, 0.0095], ["Se", 0.7588, 0.8131, 0.1325], ["W", 0.2572, 0.4794, 0.0713], ["Se", 0.9253, 0.1469, 0.0095], ["Se", 0.9265, 0.1479, 0.132], ["W", 0.4258, 0.8152, 0.0714], ["Se", 0.0923, 0.4805, 0.0094], ["Se", 0.0912, 0.4809, 0.1327], ["W", 0.4257, 0.3139, 0.07], ["Se", 0.0917, 0.98, 0.0091], ["Se", 0.0923, 0.9803, 0.1323], ["W", 0.593, 0.6475, 0.0707], ["Se", 0.2583, 0.3141, 0.0091], ["Se", 0.2595, 0.3122, 0.1317], ["W", 0.7589, 0.9802, 0.0712], ["Se", 0.424, 0.6474, 0.0108], ["Se", 0.4258, 0.647, 0.1324], ["W", 0.5933, 0.1468, 0.0707], ["Se", 0.2591, 0.8135, 0.0095], ["Se", 0.258, 0.8138, 0.1324], ["W", 0.7593, 0.4804, 0.0706], ["Se", 0.426, 0.1464, 0.0091], ["Se", 0.4254, 0.1466, 0.1309], ["W", 0.9256, 0.8138, 0.0709], ["Se", 0.593, 0.4811, 0.009], ["Se", 0.5917, 0.4799, 0.1315], ["W", 0.9261, 0.3145, 0.0708], ["Se", 0.5927, 0.9799, 0.0096], ["Se", 0.5927, 0.9809, 0.1329], ["B", 0.0135, 0.8287, 0.2717], ["B", 0.7149, 0.2317, 0.3584], ["O", 0.6945, 0.6131, 0.3328], ["O", 0.3944, 0.5121, 0.5391], ["B", 0.9002, 0.3512, 0.6828], ["O", 0.7453, 0.0424, 0.7556], ["O", 0.3758, 0.8717, 0.688], ["O", 0.3561, 0.678, 0.5794], ["O", 0.7846, 0.0523, 0.6127], ["O", 0.3205, 0.9909, 0.574], ["O", 0.5813, 0.8398, 0.5981], ["O", 0.1814, 0.849, 0.4384], ["O", 0.8583, 0.6015, 0.7392], ["O", 0.9435, 0.6994, 0.4454], ["B", 0.5121, 0.5561, 0.8744], ["O", 0.4139, 0.2776, 0.2409], ["B", 0.7135, 0.9331, 0.5881], ["O", 0.9174, 0.5695, 0.5393], ["B", 0.5125, 0.4189, 0.2528], ["B", 0.6887, 0.8825, 0.4148], ["B", 0.9002, 0.9588, 0.2734], ["O", 0.2225, 0.1063, 0.6138], ["B", 0.8731, 0.7694, 0.6628], ["O", 0.7468, 0.5378, 0.4858], ["O", 0.9277, 0.2041, 0.2545], ["B", 0.5726, 0.3098, 0.3902], ["O", 0.3415, 0.7789, 0.4324], ["B", 0.3493, 0.7446, 0.259], ["B", 0.3234, 0.5475, 0.5706], ["O", 0.8386, 0.3848, 0.6456], ["B", 0.0806, 0.3851, 0.5842], ["B", 0.8216, 0.4784, 0.5087], ["O", 0.2374, 0.0195, 0.3586], ["O", 0.0762, 0.2137, 0.7418], ["B", 0.8551, 0.111, 0.4417], ["B", 0.0632, 0.755, 0.4177], ["B", 0.1298, 0.0383, 0.3655], ["O", 0.7787, 0.8488, 0.3967], ["O", 0.3998, 0.9998, 0.4049], ["O", 0.6068, 0.5438, 0.8471], ["B", 0.461, 0.214, 0.5144], ["B", 0.9679, 0.3495, 0.3725], ["O", 0.2376, 0.6411, 0.7115], ["B", 0.8461, 0.685, 0.4745], ["O", 0.8305, 0.7813, 0.4965], ["O", 0.0061, 0.9238, 0.3725], ["O", 0.1981, 0.4114, 0.2264], ["O", 0.8284, 0.9759, 0.2376], ["O", 0.6932, 0.6684, 0.5653], ["O", 0.8417, 0.2441, 0.3614], ["O", 0.4306, 0.3683, 0.8007], ["O", 0.8006, 0.3141, 0.2618], ["B", 0.7675, 0.7842, 0.539], ["O", 0.0325, 0.4421, 0.6907], ["B", 0.8606, 0.1714, 0.5874], ["B", 0.5851, 0.5206, 0.3591], ["O", 0.1427, 0.7681, 0.6761], ["O", 0.6872, 0.4076, 0.7], ["O", 0.539, 0.3322, 0.4895], ["B", 0.5389, 0.4087, 0.6268], ["B", 0.4232, 0.0005, 0.5445], ["O", 0.309, 0.0466, 0.2485], ["B", 0.4626, 0.8063, 0.5742], ["O", 0.376, 0.4704, 0.8668], ["O", 0.0708, 0.322, 0.3786], ["O", 0.881, 0.2228, 0.4686], ["O", 0.1271, 0.8212, 0.2642], ["O", 0.0114, 0.9459, 0.2636], ["B", 0.6447, 0.917, 0.7719], ["O", 0.2053, 0.3129, 0.8132], ["O", 0.1474, 0.1657, 0.368], ["O", 0.9149, 0.9827, 0.8043], ["B", 0.059, 0.2012, 0.3874], ["O", 0.6703, 0.8544, 0.8089], ["B", 0.8132, 0.6204, 0.3178], ["O", 0.4592, 0.501, 0.352], ["O", 0.6718, 0.2785, 0.3975], ["B", 0.2619, 0.9087, 0.2561], ["B", 0.6751, 0.185, 0.2687], ["O", 0.6584, 0.4397, 0.7824], ["B", 0.1469, 0.3249, 0.7713], ["O", 0.7279, 0.0009, 0.4407], ["O", 0.5994, 0.0523, 0.696], ["O", 0.8581, 0.9602, 0.3213], ["B", 0.8097, 0.0852, 0.2474], ["O", 0.9293, 0.8643, 0.6979], ["O", 0.9301, 0.6315, 0.8218], ["O", 0.6066, 0.4438, 0.3948], ["O", 0.7819, 0.9052, 0.5524], ["B", 0.1859, 0.489, 0.2662], ["O", 0.9355, 0.7139, 0.6359], ["O", 0.0788, 0.6378, 0.6044], ["O", 0.9914, 0.2578, 0.6018], ["O", 0.2376, 0.2369, 0.6849], ["O", 0.168, 0.4504, 0.7596], ["B", 0.3363, 0.3839, 0.8275], ["B", 0.7294, 0.4001, 0.6537], ["O", 0.2338, 0.63, 0.2515], ["B", 0.2934, 0.2122, 0.6456], ["O", 0.5604, 0.6589, 0.907], ["O", 0.6855, 0.07, 0.252], ["B", 0.1436, 0.157, 0.7192], ["B", 0.3089, 0.8756, 0.4231], ["O", 0.0575, 0.7016, 0.3733], ["O", 0.8299, 0.2357, 0.7086], ["B", 0.661, 0.6449, 0.6142], ["O", 0.214, 0.4416, 0.5937], ["B", 0.4336, 0.1554, 0.2434], ["B", 0.926, 0.3225, 0.2649], ["O", 0.8129, 0.8417, 0.8709], ["O", 0.3552, 0.8706, 0.2561], ["O", 0.0411, 0.4323, 0.2805], ["B", 0.8829, 0.9149, 0.364], ["O", 0.3526, 0.1984, 0.5411], ["O", 0.7899, 0.3549, 0.4966], ["O", 0.0309, 0.4495, 0.555], ["B", 0.052, 0.708, 0.6393], ["O", 0.5463, 0.547, 0.4739], ["B", 0.2963, 0.0969, 0.5759], ["O", 0.7417, 0.7296, 0.6501], ["B", 0.3913, 0.5002, 0.3085], ["B", 0.2516, 0.7566, 0.6916], ["O", 0.4195, 0.6618, 0.4771], ["O", 0.9964, 0.4775, 0.3828], ["B", 0.8253, 0.2577, 0.5053], ["B", 0.9668, 0.567, 0.3619], ["O", 0.0294, 0.8186, 0.7674], ["O", 0.4719, 0.7543, 0.2681], ["O", 0.1291, 0.0359, 0.7318], ["O", 0.6571, 0.4065, 0.6149], ["B", 0.0093, 0.5527, 0.5672], ["O", 0.6439, 0.4569, 0.2515], ["B", 0.4415, 0.749, 0.4383], ["O", 0.5429, 0.5296, 0.6268], ["B", 0.5982, 0.4653, 0.4804], ["B", 0.0286, 0.9049, 0.7331], ["B", 0.7237, 0.1109, 0.7186], ["B", 0.7995, 0.8942, 0.8286], ["O", 0.4409, 0.2182, 0.3791], ["B", 0.9386, 0.6857, 0.777], ["O", 0.456, 0.4916, 0.2653], ["B", 0.4533, 0.5733, 0.4957], ["O", 0.8515, 0.5328, 0.337], ["O", 0.5201, 0.8602, 0.7493], ["O", 0.5608, 0.1882, 0.2409], ["O", 0.5541, 0.7947, 0.4108], ["O", 0.6319, 0.1725, 0.3204], ["B", 0.5662, 0.4507, 0.8101], ["B", 0.143, 0.5083, 0.7204], ["B", 0.4975, 0.9255, 0.7113], ["O", 0.4932, 0.1128, 0.5145], ["O", 0.8926, 0.7207, 0.2863], ["O", 0.9582, 0.1078, 0.4177], ["O", 0.2728, 0.494, 0.3093], ["B", 0.736, 0.484, 0.7418], ["O", 0.7971, 0.1952, 0.5499], ["O", 0.4575, 0.9029, 0.5459], ["O", 0.4287, 0.2905, 0.6367], ["B", 0.3625, 0.0814, 0.3801], ["H", 0.2794, 0.4764, 0.2097], ["H", 0.5432, 0.8481, 0.2684], ["H", 0.3205, 0.2594, 0.2408], ["H", 0.6669, 0.3878, 0.243], ["H", 0.9788, 0.6978, 0.8469], ["H", 0.9, 0.0356, 0.78], ["H", 0.7283, 0.779, 0.8869], ["H", 0.4937, 0.6636, 0.9277]]}, "definitions": "The barrier for holes is the channel's valence edge less the insulator's, and that for electrons is the insulator's conduction edge less the channel's. By our own rule, the glass's valence edge passes over one filled level for every 20 anions, which in oxides usually puts it 0.2 to 0.7 eV under the highest, and with nitrogen can put it further. Its conduction edge passes over up to as many empty levels that are spread over fewer than ten atoms.", "run_times": ["r²SCAN and HSE06 on the channel in our DFT code, 2 runs (3 to 12 atoms): 24 to 45 s each on 16 vCPUs (AMD EPYC, Intel Xeon).", "melt, quench and vibrations of the glass with PET-MAD, 6 runs (130 atoms): 1,594 to 1,760 s each on 4 vCPUs (Intel Xeon).", "r²SCAN relaxation of the glass in our DFT code, 6 runs (130 atoms): 505 to 1,236 s each on 16 vCPUs (AMD EPYC, Intel Xeon).", "levels of the glass in our DFT code, once with HSE06 and twice with dielectric-dependent PBE0, 6 runs (130 atoms): 222 to 370 s each on 16 vCPUs (AMD EPYC, Intel Xeon).", "melt and quench of the film with PET-MAD, 16 runs (167 atoms): 1,559 to 3,298 s each on 4 vCPUs (AMD EPYC, Intel Xeon).", "relaxation of the sheet on the film with PET-MAD and D3, 16 runs (203 atoms): 525 to 1,056 s each on 4 vCPUs (AMD EPYC).", "r²SCAN+rVV10 relaxation of the stack in our DFT code, 16 runs (203 atoms): 72 to 227 s each on 16 vCPUs (AMD EPYC, Intel Xeon)."]}